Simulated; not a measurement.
{"formula": "MgO", "crystal": "MgO", "space_group": "Fm-3m", "property": "how much a point defect lowers the lattice thermal conductivity", "of": {"defect": "As on O's site", "site": "4b (0.5, 0.5, 0.5)", "charge": 1, "unpaired_electrons": 2, "guest's_distance_from_that_site_in_r²SCAN_Å": 0.0, "masses_amu": {"As": 74.9, "O": 16.0}, "1e20_per_cm3_as_percent_of_the_atoms": 0.092}, "series": ["Defects on O's site in MgO, at a charge of +1, as scatterers of heat", "As on O's site in MgO, at each charge, as a scatterer of heat", "As on O's site in different crystals, at a charge of +1, as a scatterer of heat"], "method": {"programs": "VASP 6.6.1 for the forces, phono3py 4.13 for three-phonon scattering and the Boltzmann equation, FourPhonon 1.3 for four-phonon scattering, and our own scripts for the sum over the three lowest branches, isotope scattering (by Tamura's formula), relaxations, force constants and T-matrix", "steps": ["The defect's spin and starting structure were taken from a separate search of ours in VASP, among several structures. By that search's energies in r²SCAN, set against HSE06's band edges, this is its stable charge for Fermi levels from 1.71 to 2.58 eV above the valence-band top, in a gap of 6.54 eV.", "It was relaxed in r²SCAN in supercells of 64 and 216 sites, and from r²SCAN's structure in HSE06 and in PBEsol in 64, each at that method's own lattice constants, in a uniform background charge, with its spin held. Since one k-point can distort a defect in the small supercell, r²SCAN relaxed it there with 4 symmetric ones, and the force that one alone then leaves was taken out of the other two methods' relaxations. Its distances and stretching constants are given for the large supercell in r²SCAN, and for the small one in the other two. ", "In each of those, force constants were calculated for the guest and its first neighbours, and for any far-moved or spin-bearing atoms and their neighbours, by moves of ±0.02 Å, with symmetry used for equivalent atoms. In r²SCAN's small supercell that was done for the nearest 19 atoms, out to about the second neighbours, and every method takes the outer ones' part from there. HSE06 and PBEsol take the change from the small supercell to the large one from r²SCAN. Further out, to about 8 Å, the change in the force constants comes from the defect's strain and the pure crystal's third-order constants.", "Each phonon's rate of scattering is the T-matrix's, which holds to all orders for one defect in an endless crystal (after Mingo and others, 2010). It's averaged over the defect's orientations, multiplied by the concentration, and added to the phonon's other rates. A rate that is given for a frequency is a weighted mean over the phonons within about 12% of it, each scaled to it as the fourth power (or within about 20% and as the square, for the pure crystal's). So near a sharp resonance it can be far from the rate at that very frequency. Mass and bonds interfere, so their separate parts don't add up to the whole. A resonance here is a frequency at which one scattering channel's phase shift rises through an odd multiple of π/2, where that channel scatters as strongly as it can. It may be sharp or very broad, and is counted only if the shift goes on by at least 0.1π before it falls back. The shifts are found with the crystal's spectrum smoothed over about 0.2% of its highest frequency, so a resonance that needs a sharper feature of that spectrum, such as a flat band's edge, isn't counted. In 200 tests on coarser grids of frequencies and wavevectors, 96% gave the same result within 3%. In the others the lowest resonance moved by up to 60%, or was found on only one grid.", "The pure crystal was relaxed in each method, at 0 K and with no thermal expansion. HSE06's was relaxed in r²SCAN with the hybrid's change in the forces and stress added, as found in a supercell of 64 atoms.", "Its harmonic force constants come from moving each atom by ±0.02 Å, in r²SCAN in a supercell of 216 atoms. HSE06's and PBEsol's are those, plus the method's own difference from r²SCAN in 64 atoms. Each supercell has one k-point, away from Γ, and a cutoff of 420 eV. The dipoles' long-range part has VASP's Born charges in PBEsol, and the electronic permittivity in r²SCAN from our DFT code. It's multiplied by 1.01 in HSE06 and 0.92 in PBEsol, as fitted to their distant force constants.", "Its third- and fourth-order constants were fitted to the forces in small, randomly shaken supercells, in r²SCAN and in PBEsol. HSE06 has no fit of its own. It takes r²SCAN's, with the third order multiplied by 0.98, the ratio of the two methods' cubic forces in one shaken supercell.", "The conductivity is the lattice's alone, with three-phonon, four-phonon and natural isotope scattering, and is a mean over directions unless one is named. Relaxation times were summed over a mesh of 29,791 wavevectors, except in the three lowest branches, which our own script summed over 6,000 distinct ones that crowd towards Γ. There the three- and four-phonon rates are interpolated, with the three-phonon ones near Γ calculated on meshes two and four times as fine. For longer waves than were calculated, both are taken to fall as the square of the frequency. What the full solution of the Boltzmann equation adds to the relaxation times' result was taken from a mesh of 9,261 wavevectors, and the tunnelling between branches was added."], "known_error": "This method missed our pass mark against measurements at 300 K. For 11 impurities that give few free carriers, r²SCAN's added thermal resistivity is typically off by a factor of 1.6, either way, where the mark was 1.5. The worst three are off by 2.5 to 3, and the conductivity itself typically by 22%. Of 21 pairs of their samples that differ clearly, 15 are in the right order. A twelfth impurity gave no result. No oxide is in that check. It's much worse for dopants that give free carriers. For five in Si, 3C-SiC and GaN, the measured added resistivity is typically four times r²SCAN's, and can be far more, probably because the carriers' own scattering is left out. So these values aren't those of a crystal with that many free carriers. The change in the force constants is cut off beyond the nearest atoms, in every method alike. Against r²SCAN's own forces for a frozen sound wave, on ten dopants, that put the bonds' part of the scattering off by about 10% in the middle of the acoustic band, and by a typical factor of 1.5 (2.7 at worst) at the lowest frequencies tested, either way. Against published calculations of 12 defects, r²SCAN's added resistivity is within 40% for nine. For three shallow dopants it's about two to four times smaller than theirs, which we haven't explained."}, "results": {"r²SCAN": {"mean_conductivity_at_300_K_without_free_carriers_W_per_m_K": {"pure": 50.4, "1e17 per cm³": 50.3, "1e18 per cm³": 49.9, "1e19 per cm³": 46.2, "1e20 per cm³": 30.8, "1e21 per cm³": 11.9}, "defects_per_cm3_that_lower_it_by": {"a tenth": 1.3e+19, "half": 1.8e+20}, "with_1e20_defects_per_cm3": {"fall_at_300_K_percent": 39, "added_thermal_resistivity_at_300_K_m_K_per_kW": 13, "conductivity_at_300_K_with_part_of_the_scattering_W_per_m_K": {"the change of mass alone": 41.7, "the change of the bonds alone": 31.3}, "other_conductivities_W_per_m_K": {"at 200 K": {"pure": 81.8, "with_defects": 41.4}, "at 400 K": {"pure": 36.0, "with_defects": 24.7}, "at 600 K": {"pure": 22.3, "with_defects": 17.3}, "with boundaries that limit free paths to 20 nm, at 300 K": {"pure": 19.7, "with_defects": 14.3}, "with boundaries that limit free paths to 100 nm, at 300 K": {"pure": 32.9, "with_defects": 20.6}, "with boundaries that limit free paths to 1000 nm, at 300 K": {"pure": 44.2, "with_defects": 26.2}}, "below_which_half_of_the_heat_is_carried_by_relaxation_times_at_300_K": {"frequency_THz": {"pure": 6.9}, "free_path_nm": {"pure": 33}}, "mean_scattering_rates_of_phonons_at_300_K_per_ns": {"2 THz": {"by_the_defects": 2.0, "by_their_mass_alone": 0.62, "by_their_bonds_alone": 1.5, "in_the_pure_crystal": 55}, "3 THz": {"by_the_defects": 14, "by_their_mass_alone": 4.3, "by_their_bonds_alone": 9.8, "in_the_pure_crystal": 140}, "4 THz": {"by_the_defects": 220, "by_their_mass_alone": 24, "by_their_bonds_alone": 43, "in_the_pure_crystal": 300}, "6 THz": {"by_the_defects": 210, "by_their_mass_alone": 180, "by_their_bonds_alone": 300, "in_the_pure_crystal": 330}, "8 THz": {"by_the_defects": 210, "by_their_mass_alone": 33, "by_their_bonds_alone": 230, "in_the_pure_crystal": 370}, "12 THz": {"by_the_defects": 270, "by_their_mass_alone": 18, "by_their_bonds_alone": 270, "in_the_pure_crystal": 540}}}, "lowest_resonance": {"frequency_THz": 3.9}, "the_guest's_neighbours": [{"to": "6 Mg", "distance_Å": 2.36, "stretching_constant_eV_per_Å2": 8.7}], "O's_neighbours_in_the_pure_crystal": [{"to": "6 Mg", "distance_Å": 2.1, "stretching_constant_eV_per_Å2": 1.4}], "principal_stiffnesses_against_moving_that_atom_alone_eV_per_Å2": {"As": [15.8, 15.8, 21.3], "O in the pure crystal": [12.7, 12.7, 12.7]}}, "HSE06": {"mean_conductivity_at_300_K_without_free_carriers_W_per_m_K": {"pure": 51.2, "1e17 per cm³": 51.2, "1e18 per cm³": 50.7, "1e19 per cm³": 47.0, "1e20 per cm³": 31.4, "1e21 per cm³": 12.1}, "defects_per_cm3_that_lower_it_by": {"a tenth": 1.3e+19, "half": 1.8e+20}, "with_1e20_defects_per_cm3": {"fall_at_300_K_percent": 39, "added_thermal_resistivity_at_300_K_m_K_per_kW": 12, "conductivity_at_300_K_with_part_of_the_scattering_W_per_m_K": {"the change of mass alone": 42.5, "the change of the bonds alone": 32.1}, "other_conductivities_W_per_m_K": {"at 200 K": {"pure": 83.3, "with_defects": 42.0}, "at 400 K": {"pure": 36.7, "with_defects": 25.2}, "at 600 K": {"pure": 22.6, "with_defects": 17.6}, "with boundaries that limit free paths to 20 nm, at 300 K": {"pure": 19.8, "with_defects": 14.3}, "with boundaries that limit free paths to 100 nm, at 300 K": {"pure": 33.2, "with_defects": 20.7}, "with boundaries that limit free paths to 1000 nm, at 300 K": {"pure": 44.8, "with_defects": 26.5}}, "below_which_half_of_the_heat_is_carried_by_relaxation_times_at_300_K": {"frequency_THz": {"pure": 6.8}, "free_path_nm": {"pure": 34}}, "mean_scattering_rates_of_phonons_at_300_K_per_ns": {"2 THz": {"by_the_defects": 2.1, "by_their_mass_alone": 0.63, "by_their_bonds_alone": 1.6, "in_the_pure_crystal": 53}, "3 THz": {"by_the_defects": 16, "by_their_mass_alone": 4.4, "by_their_bonds_alone": 9.8, "in_the_pure_crystal": 130}, "4 THz": {"by_the_defects": 160, "by_their_mass_alone": 24, "by_their_bonds_alone": 42, "in_the_pure_crystal": 290}, "6 THz": {"by_the_defects": 230, "by_their_mass_alone": 180, "by_their_bonds_alone": 300, "in_the_pure_crystal": 330}, "8 THz": {"by_the_defects": 210, "by_their_mass_alone": 32, "by_their_bonds_alone": 220, "in_the_pure_crystal": 370}, "12 THz": {"by_the_defects": 270, "by_their_mass_alone": 19, "by_their_bonds_alone": 270, "in_the_pure_crystal": 540}}}, "lowest_resonance": {"frequency_THz": 3.7}, "the_guest's_neighbours": [{"to": "6 Mg"}], "O's_neighbours_in_the_pure_crystal": [{"to": "6 Mg", "distance_Å": 2.1, "stretching_constant_eV_per_Å2": 1.3}], "principal_stiffnesses_against_moving_that_atom_alone_eV_per_Å2": {"As": [15.0, 15.0, 21.2], "O in the pure crystal": [12.8, 12.8, 12.8]}}, "PBEsol": {"no_result": "Its distortion in PBEsol is much like r²SCAN's, but turned or mirrored. So the force constants that PBEsol takes from r²SCAN don't fit its own, and no values are given."}}, "structure": {"host": {"cell_in_Å": {"r²SCAN": {"a": 4.193}, "HSE06": {"a": 4.197}, "PBEsol": {"a": 4.208}}, "sites_in_r²SCAN": [["Mg", "4a", 0.0, 0.0, 0.0], ["O", "4b", 0.5, 0.5, 0.5]], "starting_structure": "a measured one from the Crystallography Open Database"}, "the_guest's_place_in_r²SCAN_as_fractions_of_the_cell": [0.5, 0.5, 0.5], "nearby_atoms_in_r²SCAN_in_Å_from_the_guest_with_x_along_a_and_y_in_the_plane_of_a_and_b": [["As", 0.0, 0.0, 0.0], ["Mg", -0.05, -0.05, -2.36], ["Mg", -0.05, -2.36, -0.05], ["Mg", 2.36, 0.05, 0.05], ["Mg", 0.05, 0.05, 2.36], ["Mg", -2.36, -0.05, -0.05], ["Mg", 0.05, 2.36, 0.05], ["O", 0.0, 2.1, -2.1], ["O", 0.0, -2.1, 2.1], ["O", 2.1, -2.1, 0.0], ["O", 2.1, 0.0, -2.1], ["O", -2.1, 2.1, 0.0], ["O", -2.1, 0.0, 2.1], ["O", 2.16, 2.16, 0.01], ["O", -2.16, -2.16, -0.01], ["O", -2.16, -0.01, -2.16], ["O", 2.16, 0.01, 2.16], ["O", -0.01, -2.16, -2.16], ["O", 0.01, 2.16, 2.16]]}, "notes": {"on all the methods": ["These values are for this defect alone, spread at random, with no clusters or precipitates. The higher concentrations may be far more than the crystal can dissolve.", "A charged defect comes with free carriers or with other defects that balance its charge, and their own scattering is left out, as is any heat that carriers conduct. For a shallow dopant, the free carriers can scatter more than the dopant does.", "The charge's pull on the ions is included only within the supercell. In 16 tests in r²SCAN, carrying it on to 11 Å by Coulomb's law typically raised the added resistivity by about 10% (from −4 to +21%), so it's probably a little low here, unless other charges screen that pull. The rates at the lowest frequencies typically rose by half, and at most nearly threefold, while some others fell. In 56 more tests it moved the lowest resonance by over 10% in about a tenth, and at most by a factor of two.", "Scattering by the defect's spin, or by its hopping between equivalent distortions, is left out.", "Spin–orbit coupling is left out.", "In r²SCAN, the added resistivity at 1e20 per cm³ changes by 0.88% without the finest mesh of wavevectors, by relaxation times, and by 7.7% if the second neighbours' own force constants come from the strain alone.", "The pure crystal's own force constants and scattering rates were calculated once beforehand, in 138 core-hours, which the runs below leave out.", "VASP prints its BRMIX warning once in a charged cell's first, rough run, since that starts from neutral atoms' density. That one is harmless."]}, "run_times": ["r²SCAN relaxation in VASP, 2 runs (64 to 216 atoms): 1,013 to 1,579 s each on 32 vCPUs (AMD EPYC).", "r²SCAN relaxation in VASP (64 atoms): 84 s on 16 vCPUs (AMD EPYC).", "r²SCAN force constants in VASP (64 atoms): 1,743 s on 16 vCPUs (Intel Xeon).", "the change in the force constants, and the supercell's stability, 4 runs: 1 to 2 s each on 4 vCPUs (AMD EPYC, Intel Xeon).", "r²SCAN force constants in VASP, 2 runs (216 atoms): 1,759 to 2,230 s each on 32 vCPUs (Intel Xeon).", "the change in the force constants, matched between the supercells, 3 runs: 1 to 2 s each on 4 vCPUs (Intel Xeon).", "the T-matrix, and the Boltzmann equation in phono3py, 3 runs: 314 to 356 s each on 16 vCPUs (Intel Xeon).", "the scattering's phase shifts, for any resonances, 3 runs: 71 to 77 s each on 16 vCPUs (AMD EPYC, Intel Xeon).", "HSE06 relaxation in VASP (64 atoms): 616 s on 16 vCPUs (AMD EPYC).", "HSE06 single point, with the orbitals' phases, in VASP (64 atoms): 180 s on 16 vCPUs (Intel Xeon).", "HSE06 force constants in VASP (64 atoms): 1,895 s on 16 vCPUs (AMD EPYC).", "PBEsol relaxation in VASP (64 atoms): 626 s on 16 vCPUs (AMD EPYC).", "PBEsol force constants in VASP (64 atoms): 341 s on 16 vCPUs (AMD EPYC)."]}